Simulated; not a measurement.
{"formula": "BaZn2(AsO4)2", "space_group": "P2_1/c", "property": "point defect", "of": {"defect": "Ba on Zn's site", "site": ["Zn", "4e", 0.4291, 0.0758, 0.7194]}, "method": {"name": "HSE06 supercell at one k-point, with the atoms held where r²SCAN left them after a search in PBEsol, and corrected for its size", "program": "VASP 6.6.1, with our DFT code for the band gap and the permittivities, and pydefect 0.10.1 for the correction", "known_error": "This sort of defect wasn't checked systematically, but donors' levels deeper than 0.1 eV were 0.3 eV from measured ones on average, and anion vacancies' 0.5 eV; it binds localised holes less deeply than our study in r²SCAN, by up to 2 eV in the widest gaps."}, "notes": ["An electron that might trap itself beside it wasn't sought.", "The remaining notes are on the crystal's structure and ground state.", "The gap in r²SCAN is typically 20 to 30% too narrow, by our tests."], "caution": "Some of these results are doubtful; see the notes after them.", "values": {"stable_charges": null, "transition_levels": null}, "structure": {"cell": {"a": 8.831, "b": 10.027, "c": 9.405, "beta": 91.41}, "sites": [["Ba", "4e", 0.2491, 0.0855, 0.1097], ["Zn", "4e", 0.0804, 0.6857, 0.0568], ["Zn", "4e", 0.4291, 0.0758, 0.7194], ["As", "4e", 0.0598, 0.0861, 0.7431], ["As", "4e", 0.4476, 0.7007, 0.067], ["O", "4e", 0.0093, 0.0638, 0.3076], ["O", "4e", 0.06, 0.1958, 0.6081], ["O", "4e", 0.0547, 0.6308, 0.6226], ["O", "4e", 0.2364, 0.08, 0.8174], ["O", "4e", 0.282, 0.6424, 0.0018], ["O", "4e", 0.4195, 0.1942, 0.5594], ["O", "4e", 0.4383, 0.6381, 0.6206], ["O", "4e", 0.4903, 0.1032, 0.2959]], "relaxed_in": "r²SCAN", "starting_structure": "a measured one from the Crystallography Open Database"}, "ground_state": {"method": "r²SCAN", "program": "our DFT code", "energy_above_hull_meV_per_atom": 0, "magnetic_order": "none"}, "notes_on_the_results": {"notes": ["Charges from +4 to −2 were calculated, in a supercell of 104 atoms whose images lie 12.7 Å apart. There, at one mean-value k-point, away from Γ, VASP relaxed 22 defect structures with PBEsol, and then, with r²SCAN, the best at each charge that the defect held. A relaxation stops, often at its first step in the second functional, once it is predicted to gain under 4 meV more in the first or 8 meV in the second, and that gain is counted. One that runs out of steps may have up to 50 meV left. The size correction (after Kumagai and Oba) uses a static permittivity of 7.2 to 7.5 by axis. Of two sites it is on the one that is lowest at a charge of 0, by 0.14 eV in PBEsol. Its other charges were started only there, and on another site its levels may differ.", "VASP then ran HSE06 on two of the defect's structures and on the perfect cell, with the atoms held. Those are the states that were stable in r²SCAN or might become so, and the hybrid hasn't tested any other charge. The valence-band top is the perfect cell's highest level, moved by r²SCAN's step from its k-point to the true top, and the gap of 5.2 eV is HSE06's by our DFT code.", "Its levels in HSE06 aren't settled, since the study in r²SCAN, with self-interaction taken out, traps a hole on it, and the hybrid binds it less than that study does, and by under 0.6 eV if at all, on a structure from that study.", "Counting from the valence-band top, the study from r²SCAN's energies, in the same gap, has (+1/0) at 1.18 eV. That study's energy at a charge of +1 isn't plain r²SCAN's, whose self-interaction tends to spread a carrier. The trapped hole's energy is taken from its orbital, as calculated in the same structure without that carrier.", "These further numbers aren't settled. By HSE06's own states, at +1 and 0, (+1/0) lies 0.53 eV above the valence-band top."]}, "run_times": {"this_property": ["Our DFT code, r²SCAN single point (52 atoms, 16 k-points): 13 s on 16 vCPUs (AMD EPYC).", "Our DFT code, HSE06 single point (52 atoms, 8 k-points): 4.2 min on 32 vCPUs (AMD EPYC).", "Our DFT code, r²SCAN single point with band energies (52 atoms, 24 k-points, bands at 4 k-points): 19 s on 16 vCPUs (AMD EPYC).", "Our DFT code, r²SCAN DFPT Γ-point phonons, permittivity and Born charges with their ground state (52 atoms, 16 k-points, further k-points of its own for the field's response): 4.8 min on 16 vCPUs (AMD EPYC).", "pydefect, finite-size charge corrections, 28 runs: 2 to 8 s each on 4 vCPUs (AMD EPYC), summing to 80 s.", "Its runs, timed or not, include those on the perfect crystal, and the semilocal search for the defect's structures."]}}